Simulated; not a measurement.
{"formula": "VNiRhIr", "space_group": "Pmmm", "property": "Bader charges", "method": {"name": "r²SCAN, with Bader's analysis of the density", "program": "our DFT code", "known_error": "In our tests on over 100 crystals, our DFT code's and VASP's mean charges of an element differed by 0.01 e in the median, and by about 0.3 e at most, in perchlorates, where our DFT code's match a calculation with all the electrons."}, "notes": ["A Bader charge is not an oxidation state: in a salt it's usually smaller, and in an alloy it also counts how the atoms share the space.", "Our own script averages the atoms' charges, and gives any maximum of the density on a bond between two like atoms of a non-metal or metalloid to those atoms.", "Electrons between the atoms, as in an electride, count as an atom's unless the density has a maximum there.", "The values leave out spin–orbit coupling."], "caution": "The crystal's structure or ground state is in some doubt; see the notes after the results.", "structure": {"cell": {"a": 3.557, "b": 3.787, "c": 3.808}, "sites": [["V", "1a", 0, 0, 0], ["Ni", "1g", 0, 0.5, 0.5], ["Rh", "1d", 0.5, 0, 0.5], ["Ir", "1f", 0.5, 0.5, 0]], "relaxed_in": "r²SCAN", "starting_structure": "a calculated one from the Alexandria database"}, "values": {"mean_charges_e": {"V": 1.31, "Ni": 0.0, "Rh": -0.47, "Ir": -0.84}, "mean_basin_volumes_Å3": {"V": 8.8, "Ni": 10.6, "Rh": 14.8, "Ir": 17.1}}, "ground_state": {"method": "r²SCAN", "program": "our DFT code", "energy_above_hull_meV_per_atom": 19, "magnetic_order": "ferrimagnetic"}, "notes_on_the_results": {"notes": ["The remaining notes are on the crystal's structure and ground state.", "DFT often gives a metal weak moments that the real one lacks, so this one's may not be real."]}, "run_times": {"this_property": ["Our DFT code, r²SCAN single point with Bader charges (4 atoms, 4,056 k-points, spin-polarised): 64 s on 16 vCPUs (AMD EPYC)."]}}